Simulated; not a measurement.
{"fragment": "MoF5", "formula": "MoF5", "covered_by": "Cl*, 10 in the cell, or 7.4 a nm²", "face": "Mo₃Si(110)", "about": "Part of a network of reactions for the thermal atomic layer deposition of Mo3Si on itself. The slab was cut from the crystal at rev-vdW-DF2's lattice (a = 4.891 Å), and is 6.7 Å thick, with its lowest 44% of atoms held and Si outermost. In rev-vdW-DF2 it had the lowest surface energy of 15 endings of 5 low-index faces that aren't polar, each in its smallest cell, at chemical potentials midway between those of the film's equilibria with its two neighbouring solids. In rev-vdW-DF2's tests of this slab with Cl, CO and an adatom, a finer k-mesh than the energies' moved an energy of adsorption by up to 0.008 eV (0.5%), a wider cell (where the site was the same) by 0.005 eV (0.3%), and more held layers by 0.05 eV (3.1%), where the percentages are of those energies' mean size.", "method": "Plane-wave PAW DFT in our DFT code. rev-vdW-DF2 made the structures and vibrations, from starts that learned potentials proposed, and r²SCAN+rVV10, optB88-vdW and RPBE are single points on those structures. optB88-vdW is close kin to rev-vdW-DF2, so their agreement shows little. RPBE has no dispersion, so it binds large fragments too weakly, to the slab and to each other. A star marks what is adsorbed. Energies are electronic, with no zero-point energy unless they say so. PET-MAD ran with D3 dispersion. The slab is Mo48Si24, with its lowest 32 atoms held, in a cell of 1.35 nm² by 25 Å, with a dipole correction. Its k-mesh is 2×2 shifted for structures and 3×3 shifted for energies, which are extrapolated from a Gaussian smearing of 0.2 eV. Each energy had a search for lower electronic states. rev-vdW-DF2's also tested for a magnet, and the other methods have spin only where it found one. In a bond or a structure the slab's atoms are marked (s) and the layer's (l), and z is from the slab's highest atom under the layer alone. Atoms count as bonded within 1.22 times the sum of their covalent radii plus 0.1 Å, and hollows of different stacking aren't told apart. Wavenumbers are with the slab held still, so by the reduced mass the stretch of a bond to one of its atoms is too low, by up to about half where that atom is much the lighter. The layer is held still too, so the stretch of a heavy atom's bond to one of its light atoms can be several times too low. The layer's copies are spectators, and whatever the equation names is added to them. Every structure has that same count, which stay whole on the slab but are arranged anew, and its energy is taken against the layer alone, as its own search arranged it, which needn't be the lowest way. What is added can squeeze the spectators into the rest of a small cell, which can cost more than on a wide face at this coverage. Only a metal atom that is added, bare or in a complex, may bond to spectators, and not if one of its ligands is their like. Any other bond to one counts as another species, and so as another step. Whether such a layer would form, or last at a process's temperature, isn't tested here.", "the_layer_alone_in_rev-vdW-DF2": {"copies_by_their_bonds": {"Cl to 1 Mo and 1 Si": 6, "Cl to 1 Mo": 2, "Cl to 1 Si": 2}}, "known_errors": ["Against 9 binding energies of H, O and small molecules on Ru, Rh and Ir, derived from measurements, the mean absolute error was 0.33 eV (29% of the mean size) in rev-vdW-DF2, 0.49 (43%) in r²SCAN+rVV10, 0.33 (29%) in optB88-vdW and 0.29 (25%) in RPBE. In rev-vdW-DF2, all of them were too strong. RPBE's error is mostly that of NH₃ and two alkanes, which it binds too weakly or not at all. In rev-vdW-DF2, 7 differences between them of over 0.2 eV (0.61 on average) were 25% off, and 100% had the right sign. So rev-vdW-DF2 missed our pass mark (0.2 eV and 25%, with differences under 50% off and 85% right in sign). Trends between faces are barely tested. No measured case had a halogen, a precursor or a large ligand, or was on Mo or a compound.", "In all 26 whole reactions that were checked against tabulated enthalpies (of metal halides, carbonyls and RuO₄), all four methods put the way from the gaseous precursor to the film too far uphill, by a mean 1.6 to 1.9 eV a molecule (47% to 57% of the mean size). Their spread doesn't show this error, and how it's shared among the steps is unknown.", "That check is of clean faces. Among spectators only two values were checked, water's binding among O on Ru and CO's barrier to burning among O on Rh (with 0.44 of a layer, against the measured 0.5), and the mean absolute error was 0.18 eV (20% of the mean size) in rev-vdW-DF2, 0.33 (37%) in r²SCAN+rVV10, 0.18 (21%) in optB88-vdW and 0.27 (30%) in RPBE. These are too few for a pass.", "A lower arrangement may exist. A fragment that is no step's reactant has seldom had such a start.", "Of 161 random states and tops on covered faces, a search twice as long from another seed found one lower by over 0.1 eV for 29 (18%), by 1.12 eV at most, and only a higher one for 25. It found one for 1 of the 2 that had none.", "In 14 random cases with no spin in the narrower cells, VASP's r²SCAN+rVV10 gave the saddles' heights over their two ends within 0.008 eV of this program's on average (1.0% of their mean size), and 0.04 eV at worst."], "search": "The learned potential PET-MAD relaxed 56 starts, and then 32 changes to the lowest. The starts brought the free molecule down onto the layer or into a hole in it, or took its poses from the clean face, so a lower form may lie behind a barrier. Some were set aside, as it broke up (7 starts); a spectator rose out of contact with the slab (1 start). Another learned potential relaxed the lowest again. DFT relaxed 5 of the proposed structures.", "reaction": "MoF5(g) → MoF5*", "its_energy_eV": {"covered": {"rev-vdW-DF2": -1.21, "r²SCAN+rVV10": -1.55, "optB88-vdW": -1.16, "RPBE": 1.13, "range": "2.68 eV, 212% of their mean size (0.39 eV without RPBE)", "signs": "differ, but only by RPBE's"}, "clean": {"rev-vdW-DF2": -2.89, "r²SCAN+rVV10": -3.13, "optB88-vdW": -2.91, "RPBE": -1.48}}, "rise_from_the_clean_face_eV": {"rev-vdW-DF2": 1.69, "r²SCAN+rVV10": 1.57, "optB88-vdW": 1.76, "RPBE": 2.61, "range": "1.04 eV, 55% of their mean size (0.19 eV without RPBE)", "signs": "agree"}, "in_rev-vdW-DF2": {"bonded": "Mo to 3 Mo and 3 Si; F to 1 Mo; F to 1 Si (×3)", "bonded_on_the_clean_face": "Mo to 3 Mo and 3 Si; F to 1 Mo; F to 1 Si (×3)", "bonds_to_the_slab_Å": {"Mo1–Mo(s)": [2.53, 3.12, 3.13], "Mo1–Si(s)": [2.73, 2.84, 2.94], "F2–Mo(s)": [2.08], "F3–Si(s)": [1.71], "F4–Si(s)": [1.7], "F5–Si(s)": [1.75]}, "own_bonds_Å": {"Mo1–F2": 2.04, "Mo1–F3": 2.17, "Mo1–F4": 2.19, "Mo1–F5": 2.15, "Mo1–F6": 1.88}, "bader_charge_e": -2.1, "bader_charges_e": {"Mo1": 1.56, "F2": -0.64, "F3": -0.83, "F4": -0.82, "F5": -0.81, "F6": -0.56}, "work_function_eV": {"the_layer_alone": 5.65, "with_it": 5.98}, "to_the_nearest_spectators_Å": ["F5–Cl(l) 2.73", "F4–Cl(l) 2.75", "F3–Cl(l) 2.87"], "structure_Å": "Mo1 0.00 0.00 1.07; F2 -1.24 -1.59 1.36; F3 1.39 1.60 1.52; F4 -1.95 0.93 1.43; F5 1.75 -1.20 1.46; F6 -0.04 0.04 2.95; Mo(s) -0.59 1.37 -1.68; Mo(s) 1.38 -0.03 -1.73; Mo(s) -1.06 -1.46 -0.70; Si(s) 1.51 2.09 -0.12; Si(s) 1.52 -1.95 -0.10; Si(s) -2.57 0.78 -0.14; Cl(l) 1.02 -3.81 1.24; Cl(l) -4.66 1.41 1.55; Cl(l) -0.25 3.95 1.64"}, "doubts": ["Some of these results are doubtful; see the notes after them."], "notes_on_the_results": {"doubts": ["On PET-MAD 7 of 56 starts of MoF5* broke up, so it may split where it reaches the slab, as most of those starts put it in a ready hole in the layer. Its state is only the lowest that stayed whole.", "In rev-vdW-DF2 1 of 4 starts of MoF5* on the clean face didn't stay as they were. The lowest of those became MoF4* + F*, 0.06 eV above the given state, which may be short-lived."]}, "run_times": ["a search for a fragment's layers with the learned potential PET-MAD (92 atoms): 3,029 s on 16 vCPUs (AMD EPYC).", "anneals by molecular dynamics, and relaxations with a learned potential, and not DFT (82 atoms): 42 s on one shared H100.", "relaxations with a learned potential, and not DFT, 2 runs (82 to 88 atoms): 2 to 3 s each on one shared H100.", "rev-vdW-DF2 relaxation of a slab in our DFT code, 10 runs (82 to 88 atoms): 70 to 414 s each on 16 vCPUs (AMD EPYC, Intel Xeon).", "rev-vdW-DF2 single point on a slab in our DFT code, with a search for lower electronic states, 5 runs (82 to 88 atoms): 22 to 393 s each on 16 vCPUs (AMD EPYC).", "a search for a fragment's poses with the learned potential PET-MAD (78 atoms): 1,354 s on 16 vCPUs (AMD EPYC).", "a search for a fragment's poses among spectators with the learned potential PET-MAD (88 atoms): 815 s on 16 vCPUs (AMD EPYC).", "r²SCAN+rVV10 single point on a slab in our DFT code, with a search for lower electronic states, 3 runs (82 to 88 atoms): 185 to 514 s each on 16 vCPUs (AMD EPYC, Intel Xeon).", "optB88-vdW single point on a slab in our DFT code, with a search for lower electronic states, 3 runs (82 to 88 atoms): 49 to 446 s each on 16 vCPUs (AMD EPYC, Intel Xeon).", "RPBE single point on a slab in our DFT code, with a search for lower electronic states, 3 runs (82 to 88 atoms): 40 to 271 s each on 16 vCPUs (AMD EPYC).", "rev-vdW-DF2 force constants of an adsorbate by finite differences in our DFT code (88 atoms): 1,024 s on 16 vCPUs (Intel Xeon).", "rev-vdW-DF2 relaxation with a molecule's height held in our DFT code, with the learned potential PET-MAD choosing the steps, 2 runs (88 atoms): 546 to 962 s each on 16 vCPUs (Intel Xeon)."]}